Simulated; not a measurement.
{"what": "The passage of one He atom from the gas through monolayer h-BN with a 16-atom hole (four rings, fused as in pyrene) whose 10 rim atoms each carry one H.", "series": ["Gases through monolayer h-BN with a 16-atom hole (four rings, fused as in pyrene) whose 10 rim atoms each carry one H (the gas changes)", "He through openings in monolayer h-BN (the opening changes)", "He through sheets with a 16-atom hole (four rings, fused as in pyrene) whose 10 rim atoms each carry one H (the sheet changes)"], "method": "Plane-wave PAW DFT in VASP 6.6.1, with Gaussian smearing of 0.01 eV, and a correction of the energy for the cell's dipole. Structures, and every value that names no other method, are from r²SCAN+rVV10 on Γ alone, at its own lattice constant. Structures, paths and vibrations are on quicker settings (450 eV, coarser grids and softer datasets), and the values under energies are single points at 500 eV. At each minimum and top the next lower total moment was tried too. So was the next higher, if the free guest and the empty sheet have that much, if moments were opposed, or if the gap for turning a spin was under 1.2 eV. Where a low-lying state had two or more unpaired electrons on separate atoms, one start with those opposed was tried as well. The values of HSE06+D3(BJ), rev-vdW-DF2, RPBE+D3(0) are single points at those structures, from r²SCAN+rVV10's lowest spin state and any of another total within 0.4 eV, and not their own minima or saddles. HSE06's coarse exchange grid moves a helium atom's energy with its place, so each of its values counts from the lone atom at that same place. D3 is added by the library dftd3, with no three-body term. The periodic cell is neutral, with one guest, and the sheet free-standing, with no substrate or field. Spin is collinear, with no spin–orbit coupling. Energies are static, with no zero-point or thermal terms, except where they say so.", "search": "The learned potential PET-MAD-S 1.6 proposed the structures. It relaxed the gas from 36 random places and turns within the sheet, each at a fixed height and within 4.2 Å of the defect's middle, and from ten above it. From 1 of the lowest of those in which the gas and the sheet stayed whole, it pulled the gas out to both sides, which gave 1 whole way through. r²SCAN+rVV10 followed the lowest from end to end, by our own optimiser: each image was relaxed across the path, with a spring to its proposed place, and the saddles of any highest humps were then converged with no spring. A saddle's order was tested only in the gas's own vibrations. Minima were relaxed in r²SCAN+rVV10 with every atom free and the cell fixed. No way was tried on which the gas comes out in pieces or changes atoms with the sheet, and reactions weren't searched for, so a lower route or minimum may exist.", "lab_check": "This kind missed four of its five marks against measurements, in r²SCAN+rVV10, one of them only for want of two rates. The barriers out of bilayer silica's cage for Ar, Kr and Xe are 1% under, 11% over and 22% over those that we infer from release temperatures on Ru (Zhong et al., Adv. Funct. Mater. 29, 1806583), so their rise from Ar to Xe is 57% too steep. Ten wells on graphene are 19% deeper in all than values scaled from graphite's, and neon's twice as deep. Three wells' heights are within 4%. Of twelve measured limits on rates through perfect sheets, ten are met, and for two we have no rate. We found no measured barrier for a known vacancy, boundary or hole, so those are unchecked.", "known_errors": "The search can miss a lower path or minimum. Eight random cases were searched again, harder and from another seed: seven gave the same within 2 meV, and one a top 16% higher. In cells 1.8 times as large, three cases on graphene and h-BN had tops and wells within 7%. The other functionals are at the main one's lattice constant, so part of their spread is strain. In graphene and h-BN, RPBE gains about 0.8 eV for each Å by which the sheet's bonds lengthen in all, which can be most of a low barrier, and rev-vdW-DF2 a third of that. On the chalcogenides that turns the relaxations' noise into up to 0.01 eV, or all of helium's well. ", "definitions": "Energies count from the free, relaxed gas and the empty sheet, unless they say otherwise. The path runs from above the sheet to below it. A height is that of the gas's centre of mass over the sheet's middle plane, as that lies about the opening. A well is a minimum in which the gas is whole, and none of its atoms lies within 1.2 times their covalent radii's sum of one of the sheet's. A minimum that fails that test counts as bonded, but for a noble gas's. The energy that is simply called the well's is that of the lowest before the path's first hump, or where the faces are alike or, as here, a flat sheet buckles by under 0.3 Å, of any deeper one after its last, whose mirror image would come first. One within the opening is any between the first and last humps, and can lie outside the sheet. The contacts are the shortest, and the tightest for the atoms' covalent radii, and needn't be whole shells. An element's widening is the mean move, away from the gas and within the sheet's plane, of its atom that is nearest to the gas and any up to 0.3 Å further.", "empty_sheet": {"cell": "B56N56H10", "lattice_constant_A": 2.498, "faces_are_alike": false, "widest_straight_channel_radius_to_the_nuclei_A": 2.97, "buckling_A": 0.24, "cell_moment_muB": 0, "gap_between_the_cells_levels_at_Γ_eV": {"r²SCAN+rVV10": 5.06, "HSE06+D3(BJ)": 5.79}, "about": "This is the lowest form that was found from starts near the plain cut. One whose atoms have hopped to other sites could be lower.", "largest_move_as_the_opening_relaxed_A": 0.46}, "free_gas": {"moment_muB": 0}, "outcome": "In r²SCAN+rVV10 the path's images show no hump of over 0.02 eV, so no saddle was climbed.", "energies": {"well_over_the_free_gas_eV": {"r²SCAN+rVV10": -0.014, "HSE06+D3(BJ)": -0.027, "rev-vdW-DF2": -0.021, "RPBE+D3(0)": -0.038}}, "agreement": {"well_over_the_free_gas": "The 4 functionals span 0.024 eV (171% of r²SCAN+rVV10's value), and agree on the sign."}, "well": {"height_A": 0.36, "from_the_axis_A": 1.05, "closest_contacts_A": ["He to H 2.70", "He to H 2.72", "He to H 2.89", "He to H 2.94", "He to H 2.96"], "bader_charge_e": 0.0, "largest_move_of_a_sheet_atom_A": 0.07, "cell_moment_muB": 0, "gap_between_the_cells_levels_at_Γ_eV": {"r²SCAN+rVV10": 5.06, "HSE06+D3(BJ)": 5.79}}, "path": {"about": "In r²SCAN+rVV10 on the quicker settings, with the smearing's entropy. Here energies count from the first image, in which the gas is already near the sheet, at about +0.00 eV from the free gas. The images include the saddles that were climbed. The others are only roughly relaxed, on springs, and can lie a few per cent over those. Of two humps that mirror each other only one was climbed.", "images_height_A": [3.09, 2.57, 2.04, 1.52, 1.0, 0.47, -0.05, -0.57, -1.1, -1.62, -2.14, -2.67, -3.19], "images_eV": [0.0, 0.0, 0.0, 0.0, -0.01, 0.0, 0.0, -0.01, -0.01, 0.0, 0.0, 0.0, 0.0]}, "structures": {"about": "Cartesian positions in Å, from r²SCAN+rVV10, of the guest and then of 30 of the sheet's atoms about its way.", "cell": [[19.986, 0.0, 0.0], [-9.993, 17.309, 0.0], [0.0, 0.0, 14.0]], "empty": ["B -3.12 4.69 -0.12", "N -1.87 4.02 -0.13", "B 1.87 -3.99 0.07", "B -0.62 4.70 -0.08", "N 0.62 4.01 -0.06", "B 4.39 0.38 0.07", "B 3.15 2.53 0.04", "N 4.39 1.81 0.06", "B 1.87 4.68 -0.01", "N 3.13 3.95 0.02", "B -5.62 0.36 -0.08", "N -4.41 -0.39 -0.07", "N -5.62 1.81 -0.12", "B -3.12 -3.96 0.03", "N -1.86 -4.69 0.05", "B -4.38 -1.81 -0.02", "N -3.16 -2.55 0.01", "B -4.40 2.54 -0.15", "B -0.61 -3.99 0.06", "N 0.63 -4.70 0.06", "H -0.56 -2.80 0.08", "H -2.29 -2.05 0.00", "H -3.54 0.11 -0.08", "H -3.37 1.94 -0.19", "H -1.87 3.01 -0.14", "H 0.63 3.00 -0.07", "H 2.14 1.89 0.06", "H 3.33 -0.18 0.09", "H 3.55 -2.05 0.09", "H 1.82 -2.79 0.09"], "well": ["He -0.91 0.52 0.34", "B -3.12 4.69 -0.11", "N -1.87 4.02 -0.13", "B 1.87 -3.99 0.06", "B -0.62 4.70 -0.09", "N 0.62 4.01 -0.08", "B 4.39 0.38 0.05", "B 3.15 2.53 0.02", "N 4.39 1.81 0.04", "B 1.87 4.68 -0.03", "N 3.13 3.95 0.00", "B -5.62 0.36 -0.10", "N -4.41 -0.39 -0.12", "N -5.62 1.81 -0.12", "B -3.12 -3.96 -0.01", "N -1.86 -4.69 0.02", "B -4.38 -1.81 -0.07", "N -3.16 -2.55 -0.06", "B -4.40 2.54 -0.15", "B -0.61 -3.99 0.04", "N 0.63 -4.70 0.05", "H -0.56 -2.79 0.04", "H -2.29 -2.05 -0.08", "H -3.54 0.11 -0.14", "H -3.37 1.94 -0.21", "H -1.87 3.01 -0.15", "H 0.63 3.01 -0.09", "H 2.14 1.89 0.02", "H 3.33 -0.18 0.05", "H 3.55 -2.05 0.08", "H 1.82 -2.79 0.07"]}, "run_times": ["r²SCAN+rVV10 relaxations of the perfect sheet's unit in VASP, at eight lattice constants (2 atoms): 412 s on 8 vCPUs (AMD EPYC).", "starting structures, relaxed by the learned potential PET-MAD-S 1.6, 2 runs (122 atoms): 122 to 554 s each on 4 vCPUs (AMD EPYC).", "r²SCAN+rVV10 relaxation in VASP, with any trials of other spin states, 6 runs (122 to 123 atoms): 945 to 11,182 s each on 16 vCPUs (AMD EPYC, Intel Xeon).", "a search for resting places and paths, by the learned potential PET-MAD-S 1.6 (123 atoms): 216 s on 8 vCPUs (Intel Xeon).", "r²SCAN+rVV10 relaxation of one image across its path, in VASP, 13 runs (123 atoms): 316 to 538 s each on 16 vCPUs (AMD EPYC, Intel Xeon).", "single points in VASP, with any trials of other spin states, by r²SCAN+rVV10, rev-vdW-DF2, RPBE+D3(0), 2 runs (122 to 123 atoms): 1,295 to 2,032 s each on 16 vCPUs (AMD EPYC).", "single points in VASP, with any trials of other spin states, by r²SCAN+rVV10, HSE06+D3(BJ), 2 runs (122 to 123 atoms): 1,453 to 1,648 s each on 32 vCPUs (AMD EPYC).", "single points in VASP, with any trials of other spin states, by r²SCAN+rVV10, HSE06+D3(BJ), 2 runs (1 atoms): 221 to 242 s each on 8 vCPUs (AMD EPYC, Intel Xeon).", "single points in VASP, with any trials of other spin states, by r²SCAN+rVV10, rev-vdW-DF2, RPBE+D3(0) (1 atoms): 318 s on 8 vCPUs (AMD EPYC).", "single points in VASP, with any trials of other spin states, by r²SCAN+rVV10 (1 atoms): 49 s on 8 vCPUs (AMD EPYC)."]}